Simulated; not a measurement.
{"formula": "Lu2Si2O7", "space_group": "C2/m", "property": "large polarons", "method": {"name": "r²SCAN, by Fröhlich's model and Feynman's solution of it, from the band masses, the Born charges and the vibrations at Γ", "program": "dft", "known_error": "In our tests on six simple semiconductors and halides, the electrons' coupling lay within 20% of the value that follows from measurements in five (listed by Devreese, arXiv:cond-mat/0004497) and was half of it in CuCl (whose measured phonon we took from memory), and holes, edges of d or f bands and compounds of Pb, Bi or Po weren't tested."}, "notes": ["r²SCAN puts lutetium's filled 4f level too high, which may make the holes too heavy. In our tests on 66 wide-gap oxides of Lu, their conductivity mass in r²SCAN was typically 1.5 times that on HSE06's bands, and in 20 it was over twice that.", "Masses are in electron masses, at the polar phonons' energy from each band edge, and α is the Fröhlich coupling. The model leaves out short-range forces, which can trap a carrier whatever its α.", "Here k is in the reciprocal vectors of the cell that is given.", "The remaining notes are on the crystal's structure and ground state.", "The gap in r²SCAN is typically 20 to 30% too narrow, by our tests."], "values": {"electron_frohlich_coupling": 2.06, "electron_polaron_binding_meV": 150, "electron_polaron_mass_m_e": 0.74, "hole_frohlich_coupling": 5.88, "hole_polaron_binding_meV": null, "hole_polaron_mass_m_e": null, "mean_longitudinal_polar_phonon_meV": 71}, "structure": {"cell": {"a": 6.758, "b": 8.83, "c": 4.727, "beta": 102.08}, "sites": [["Lu", "4g", 0, 0.3075, 0], ["Si", "4i", 0.22, 0, 0.4114], ["O", "2c", 0, 0, 0.5], ["O", "4i", 0.3846, 0, 0.7154], ["O", "8j", 0.2362, 0.1516, 0.2197]], "relaxed_in": "r²SCAN", "starting_structure": "a measured one from the Crystallography Open Database"}, "ground_state": {"method": "r²SCAN", "program": "dft", "energy_above_hull_meV_per_atom": 0, "magnetic_order": "none"}, "notes_on_the_results": {"notes": ["ε∞ is 3.10 and ε₀ is 8.46, and 1/ε∞ − 1/ε₀, as a mean over directions, is 0.204. The longitudinal polar modes that screen most lie between 32 and 140 meV. One mean stands for them only roughly.", "Electrons, at Γ: the conductivity mass is 0.49, and α uses ⟨√m⟩² = 0.49. Summed over the polar modes, α is 2.06, and with a mean phonon of 71 meV the length √(ħ/2mω) is 10.5 Å. The polaron is bound by 150 meV, and its mass is 0.74.", "Holes, at Γ: the conductivity mass is 3.8, and α uses ⟨√m⟩² = 4.0. Summed over the polar modes, α is 5.88, and with a mean phonon of 71 meV the length √(ħ/2mω) is 3.7 Å. The polaron is bound by 463 meV, and its mass is 30. With the band's anisotropy, the coupling adds to the polaron's mass, to first order, as α = 6.87 would in a round band. By direction and band, the masses run from about 1.2 to 8.2 or more, so one mass stands for them only roughly. The polaron's binding and mass count as no value, since so strongly coupled a carrier may well trap itself and hop, which a large polaron's model doesn't describe. Another valley at the zone-boundary point k = (0, 0, 0.5), 0.07 eV further from the gap, is left out.", "Each band within 0.12 eV of an edge is calculated out to 0.4 Å⁻¹ from it, and interpolated smoothly between the calculated directions. The conductivity mass is from the carriers' mean squared speed in those bands, by Boltzmann's weights. Their kT is set to two fifths of the phonons' energy, so that a parabolic band's current would be carried at that energy.", "For the coupling and the range of masses, a band is taken as a parabola in each direction, which understates α and the polaron's mass where it flattens further out. Where it doesn't reach the phonons' energy, the parabola is fitted where it comes nearest to that, and is rough. In the coupling, a split-off band counts by its Boltzmann factor at 300 K, or is left out if it's over 0.04 eV away and flat in some direction. A polaron's mass is the conductivity mass times the factor that Feynman's whole solution gives for the ellipsoid that best fits its band."]}, "run_times": {"this_property": ["r²SCAN DFPT Γ-point phonons, permittivity and Born charges with their ground state (11 atoms, 75 k-points): 2.7 min on 16 vCPUs (AMD EPYC).", "r²SCAN single point with band energies, 4 runs (11 atoms, 75 k-points): from 5 s (bands at 18 k-points) to 12 s (bands at 105 k-points) on 4 vCPUs, summing to 35 s.", "Together these used 45 vCPU-minutes."]}}